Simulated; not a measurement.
{"formula": "Rb3MnO4", "space_group": "C2", "property": "orbital make-up of the electronic states", "method": {"name": "r²SCAN+U (U = 1.7 eV on Mn), with Löwdin's projections of the states", "program": "our DFT code", "known_error": "In our tests on eleven compounds of Cr to Ni, VASP's U, which acts on other orbitals than our DFT code's, gave the d states 1 to 9 points more of the valence edge, in one made the lowest empty state another band's, and moved the d states' centre up by up to 0.4 eV and the anion's p down by up to 0.6 in the five where those were compared, while another choice of orbitals often changes a share by 10 to 60% of itself."}, "notes": ["Our DFT code projects the states on free atoms' orbitals, made orthogonal by Löwdin's method, and our own script averages over energy, so counts and shares are approximate.", "A shell's centre is the mean energy of the middle 80% of its filled states, over all its element's atoms, and its marks are the means around their 10% and 90% points. Its count includes its share of the bonds, so a formally empty shell has one too.", "What a shell has below the lowest energy that is counted, as in the 2s bands of N, O and F, is left out, so its count can be short.", "Energies are from the valence-band top, and states are counted down to −12 eV, or −17 for Rb 4p. A shell may have gaps between its marks, so its centre is a mean and needn't be a level. Weight in a distant band can pull a mark far out, and the centre too.", "The U lowers the filled states of the shell that it acts on and raises the empty ones, so these figures depend on its size.", "The shares of the highest filled and the lowest empty state are means over any states that are degenerate with them. Those within 0.3 eV can differ, since a flatter band nearby can outweigh that state.", "The rest of the states lies in shells that aren't named, such as most elements' outer s, or in no orbital, as between the atoms. Most metals' empty p shells aren't projected on, so their neighbours' counts and shares take in part of that weight.", "These states are calculated without spin–orbit coupling, which would split Rb 4p.", "The remaining notes are on the crystal's structure and ground state.", "In our tests on oxides, the gap in r²SCAN with a U missed measured ones by 0.5 eV on average, and was about as often too wide as too narrow.", "r²SCAN+U can choose the wrong magnetic order, or give one to a crystal that really has none."], "caution": "The crystal's structure or ground state is in some doubt; see the notes after the results.", "values": {"filled_shells": {"Rb 4p": {"electrons_per_atom": 5.9, "centre_eV": -10.72, "lower_mark_eV": -11.2, "upper_mark_eV": -10.4}, "Mn 3d": {"electrons_per_atom": 4.8, "centre_eV": -4.21, "lower_mark_eV": -5.4, "upper_mark_eV": -0.9}, "O 2p": {"electrons_per_atom": 5.0, "centre_eV": -2.68, "lower_mark_eV": -4.5, "upper_mark_eV": -1.0}}, "shares_within_0.3_eV_of_the_valence_band_top_percent": {"O 2p": 62, "Mn 3d": 33, "the rest": 5}, "shares_within_0.3_eV_of_the_conduction_band_bottom_percent": {"Mn 3d": 49, "O 2p": 41, "the rest": 10}, "shares_of_the_highest_filled_state_percent": {"O 2p": 64, "Mn 3d": 32, "the rest": 3}, "shares_of_the_lowest_empty_state_percent": {"Mn 3d": 50, "O 2p": 36, "the rest": 14}, "other_spins_edge_below_the_valence_band_top_eV": 1.17, "other_spins_edge_above_the_conduction_band_bottom_eV": 0.46, "top_and_bottom_have_opposite_spins": false}, "structure": {"cell": {"a": 10.217, "b": 6.441, "c": 6.243, "beta": 125.93}, "sites": [["Rb", "2a", 0, 0, 0], ["Rb", "4c", 0.2407, 0.5032, 0.2496], ["Mn", "2b", 0, 0.4558, 0.5], ["O", "4c", 0.0319, 0.3008, 0.7462], ["O", "4c", 0.1657, 0.6032, 0.6125]], "relaxed_in": "r²SCAN+U (U = 1.7 eV on Mn)", "starting_structure": "a calculated one from the Open Quantum Materials Database"}, "ground_state": {"method": "r²SCAN+U", "program": "our DFT code", "energy_above_hull_meV_per_atom": 56, "magnetic_order": "ferromagnetic", "kind_of_order_is_decided_in_this_method": false}, "notes_on_the_results": {"notes": ["The highest energy at which Rb 4p holds most of the states is −10.36 eV, and the next band begins 4.85 eV above that.", "The remaining notes are on the crystal's structure and ground state.", "The crystal lies 56 meV per atom above another structure of this formula, one built by analogy with a form of Rb₃CrO₄, in space group Pnma.", "The magnetic order is undecided, since the lowest states are too close to rank with confidence.", "The gap depends on the order: in r²SCAN+U and on the same k-points, another state, with opposed spins and no net moment, has a gap that is 0.12 eV wider.", "The electrons with a U may settle in several states, and this is the lowest that a search found in this cell."]}, "run_times": {"this_property": ["Our DFT code, r²SCAN+U single point with density of states (8 atoms, 6×6×6 k-mesh, 13×13×13 k-mesh for the density of states, spin-polarised): 2.3 min on 16 vCPUs (Intel Xeon)."]}}